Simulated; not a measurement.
{"formula": "Rb2Ca(CO3)2", "space_group": "R-3m", "property": "relaxed structure and formation energy", "method": {"name": "r²SCAN", "program": "dft", "known_error": "On oxides and halides in our tests, it missed measured formation enthalpies by 0.07 eV per atom and volumes by 1% on average. Its competing phases and elements may have used any of our builds. Put on one zero, their energies agreed within 0.13 meV per atom in nine of ten, but about one magnetic run in fifty ended in another state."}, "notes": ["A learned potential took the relaxation's first steps, and DFT finished it. No distortion of lower symmetry was looked for, except any that an order of spins or orbitals brings, so the crystal may be unstable against one.", "The hull is built from a list of measured and predicted phases of these elements, in the same method. Most of those were relaxed by a learned potential and then loosely by DFT, which in a few left the potential's cell as it was.", "The formation energy is relative to bcc Rb, fcc Ca, graphite and O₂ molecules.", "Our list of phases has no other structure of this formula, so none was compared.", "The gap in r²SCAN is typically 20 to 30% too narrow, by our tests."], "structure": {"cell": {"a": 5.497, "c": 18.477}, "sites": [["Rb", "6c", 0, 0, 0.2105], ["Ca", "3a", 0, 0, 0], ["C", "6c", 0, 0, 0.4073], ["O", "18h", 0.1355, 0.8645, 0.5923]], "relaxed_in": "r²SCAN", "before_relaxation": {"source": "a calculated one, made by putting other elements into a structure from the Materials Project or the Crystallography Open Database and relaxing it with the learned potential PET-OMat", "space_group": "R-3m", "cell": {"a": 5.529, "c": 19.425}, "sites": [["Rb", "6c", 0, 0, 0.2106], ["Ca", "3a", 0, 0, 0], ["C", "6c", 0, 0, 0.4054], ["O", "18h", 0.1361, 0.8639, 0.5939]]}}, "values": {"formation_energy_eV_per_atom": -2.157, "energy_above_hull_meV_per_atom": 0, "cohesive_energy_eV_per_atom": 5.42, "band_gap_eV": 5.23, "gap_is_direct": true, "least_direct_gap_eV": 5.23, "density_g_per_cm3": 3.41, "volume_Å3_per_atom": 14.65, "magnetic_order": "none", "dimensions_of_bonding": 3, "is_polar": false, "nearest_neighbours_Å": {"C–O": 1.29, "Ca–O": 2.33, "Rb–O": 2.91}, "neighbours": {"Rb": "9 O (6 at 2.91 and 3 at 3.14 Å), 4 C (3 at 3.30 and 1 at 3.64 Å) and 3 Rb at 3.56 Å [3 more C at 4.05 Å]", "Ca": "6 O at 2.33 Å [CaO₆ octahedron]", "C": "3 O at 1.29 Å and 4 Rb (3 at 3.30 and 1 at 3.64 Å)", "O": "1 C at 1.29 Å, 1 Ca at 2.33 Å and 3 Rb (2 at 2.91 and 1 at 3.14 Å)"}, "shortest_distances_of_other_pairs_Å": {"Rb–Ca": 3.89}, "lowest_mixture_of_other_formulas": [{"formula": "Rb2CO3", "space_group": "P2_1/c", "share_of_atoms": 0.545, "formation_energy_eV_per_atom": -1.885, "structure_is_from": "the Materials Project"}, {"formula": "CaCO3", "space_group": "R-3c", "share_of_atoms": 0.455, "formation_energy_eV_per_atom": -2.433, "structure_is_from": "the Materials Project"}], "energy_above_that_mixture_meV_per_atom": -23}, "notes_on_the_results": {"notes": ["Through its 6 O, Ca shares corners with 6 C. Through its 3 O, C shares corners with 3 Ca. That count leaves out Rb.", "The relaxed crystal is itself among the listed phases, one from OQMD.", "No moments survive from a start with parallel spins.", "The band gap is direct, at Γ."]}, "run_times": {"relaxation_and_ground_state": ["The learned potential PET-MAD, first guess at the structure, which DFT may not use (11 atoms): 14 s on 4 vCPUs (Intel Xeon).", "r²SCAN single point, 2 runs (11 atoms): 6 s (4×4×4 k-mesh, spin-polarised) and 7 s (245 k-points) on 4 vCPUs (AMD EPYC).", "r²SCAN relaxation (11 atoms, 4×4×4 k-mesh, 6 steps): 11 s on 4 vCPUs (AMD EPYC).", "r²SCAN single point with band energies, 2 runs (11 atoms, 108 k-points): 7 s (bands at 13 k-points) and 18 s (bands at 60 k-points) on 4 vCPUs (Intel Xeon).", "Together these used 4.2 vCPU-minutes."]}}